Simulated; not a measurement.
{"material": "TiPt₈ on c-BN(110)", "family": "contacts to nitride semiconductors", "design": {"semiconductor": "c-BN", "face": "(110)", "contact": "TiPt8"}, "name": "TiPt₈ on c-BN(110)", "semiconductor": "c-BN", "semiconductor_face": "(110)", "contact": "TiPt8", "contact_structure": "relaxed from COD 1522696", "contact_space_group": "I4/mmm", "spin": "none, so any magnetic order is left out", "terminating_element": null, "segregated_element": null, "method": "Periodic cells of alternating semiconductor and contact, each with two interfaces and its own orientation of the contact, which takes the strain. The learned potential PET-MAD chose each cell's endings and arrangement. Our DFT code then relaxed all but the semiconductor's middle in r²SCAN (PAW, 480 eV). A barrier joins r²SCAN's Fermi level to the bulk's HSE06 band edges through the electrostatic potential in that middle, with spin–orbit coupling in the valence edge. It and the interface energy are means of the cell's two interfaces. The interface energy is against the bulk semiconductor and the strained contact, whose strain energy is the learned potential's, at the chemical potentials given, which are in the middle of any range that is left free, and against the pure element for any added atoms. That with no reservoir has each cell at the potentials that favour it least, of those that the two crystals allow. A relaxation has settled once its forces are under 0.12 eV/Å and the next step promises under 0.03 eV, or once they are under 0.35 eV/Å and two steps have gained under 0.03 eV.", "check_against_measurements": {"summary": "This method failed its comparison with measurements on such contacts. Against published electron barriers of 13 contacts on GaN and AlN, it was 1.16 eV off (root mean square), though studies of n-type and p-type layers differ by more than that among themselves. Within one study, the difference between two contacts was 1.00 eV off, which is worse than the 0.42 eV of predicting none. AlGaN₂, BN, most compounds and interface energies are unchecked. That comparison came before the search was made to favour stoichiometric faces, and a rerun of most of its cases was still worse than predicting none. The calculated gaps of GaN and AlN are 3.15 and 5.61 eV, against a measured 3.43 (Liu et al., MRS Proceedings) and 6.02 (Physical Review B 82, 075208, 2010). So these values are this method's, and aren't known to be a real contact's.", "properties": {}}, "notes": ["with one cell, the barrier is that of the arrangement found, and another search could give a different one", "every interface is clean and at 0 K; the search lets the outer 3 to 4 Å of each crystal mix, which for a reactive metal can take up most or all of the contact, as that may be only 11 Å thick", "the search is short and can miss the lowest arrangement, and the barriers have no image lowering or band bending", "the k-mesh is shifted to leave out the zone's centre, so states at a band's very edge aren't sampled; a negative barrier means that the Fermi level lies in the band, and its size is rough", "VASP supplied the band edges' small steps from the k-mesh to the true extrema, and the spin–orbit shift", "in choosing the cells, any more or less N than a stoichiometric face has was priced at whichever end of the semiconductor's range of chemical potentials favours it least"], "electron_barrier_eV": 3.33, "hole_barrier_eV": 2.45, "hse06_band_gap_eV": 5.78, "interface_energy_J_per_m2": 3.3, "interface_energy_with_no_reservoir_J_per_m2": 3.87, "values_are": "means over the cells", "cells_without_a_result": 0, "barrier_standard_error_eV": 0.27, "barrier_standard_error_is": "from the 0.27 eV by which such a contact's cells usually scatter", "chemical_potentials_against_the_elements_eV": {"B": -1.32, "N": -1.32, "Ti": -2.2, "Pt": -0.28}, "cells": [{"contact_face": "(110)", "contact_strains_percent": [2.7, -2.7], "area_angstrom2": 46.2, "formula": "B80N80Pt36Ti6", "electron_barrier_eV": 3.33, "hole_barrier_eV": 2.45, "interface_energy_J_per_m2": 3.3, "k_mesh": [4, 4, 1], "largest_force_eV_per_angstrom": 0.278, "relaxation_settled": true, "thickest_mixed_layer_angstrom": 0.0, "contact_atoms": 42, "contact_atoms_over_3.6_angstrom_from_the_semiconductors": 30, "structure_from_the_learned_potential": {"lattice_angstrom": [[-5.11, 3.613, 0.0], [-2.555, -7.227, 0.0], [2.546, 1.817, 34.852]], "species": ["Pt", "Pt", "Pt", "Pt", "Pt", "Pt", "Pt", "Ti", "Pt", "Ti", "Pt", "Pt", "B", "N", "N", "B", "N", "N", "N", "B", "B", "B", "N", "N", "B", "B", "N", "B", "B", "N", "B", "N", "N", "N", "B", "N", "N", "B", "B", "B", "N", "B", "B", "B", "N", "B", "B", "N", "N", "N", "N", "B", "B", "B", "B", "N", "B", "B", "N", "N", "N", "N", "N", "N", "N", "N", "N", "B", "B", "B", "B", "B", "N", "N", "N", "N", "N", "B", "B", "B", "B", "B", "N", "N", "N", "N", "N", "B", "B", "B", "B", "B", "N", "N", "N", "N", "N", "B", "B", "B", "B", "B", "N", "N", "N", "N", "N", "B", "B", "B", "B", "B", "N", "N", "N", "N", "N", "B", "B", "B", "B", "B", "N", "N", "N", "N", "B", "N", "B", "B", "B", "B", "N", "N", "N", "B", "B", "N", "B", "B", "N", "B", "B", "N", "B", "B", "B", "N", "B", "N", "N", "N", "N", "B", "B", "N", "N", "B", "B", "N", "B", "N", "B", "B", "B", "N", "N", "N", "N", "B", "N", "B", "Pt", "Pt", "Ti", "Pt", "Ti", "Pt", "Pt", "Pt", "Pt", "Pt", "Pt", "Pt", "Pt", "Pt", "Pt", "Pt", "Pt", "Pt", "Ti", "Ti", "Pt", "Pt", "Pt", "Pt", "Pt", "Pt", "Pt", "Pt", "Pt", "Pt"], "cartesian_positions_angstrom": [[-1.918, -0.117, -13.534], [-5.8, -4.873, -13.51], [-3.16, -3.63, -13.409], [-6.968, -2.433, -13.361], [-5.772, 1.097, -13.365], [-4.507, -1.295, -13.34], [-3.854, -5.59, -11.669], [-5.128, 2.961, -11.585], [-3.84, 0.715, -11.471], [-6.451, -0.622, -11.428], [-2.501, -1.882, -11.405], [-5.364, -3.113, -11.248], [-3.836, 1.85, -9.568], [-2.473, -4.596, -9.572], [-5.144, 2.664, -9.54], [-3.811, -5.31, -9.547], [-5.119, -4.505, -9.529], [-5.121, -0.929, -9.531], [-2.582, -0.96, -9.475], [-3.848, -1.724, -9.445], [-1.32, -1.728, -9.448], [-6.326, -1.81, -9.426], [-3.833, -6.312, -8.342], [-3.836, 0.902, -8.316], [-2.558, 0.052, -8.308], [-2.535, -3.643, -8.32], [-3.829, -2.757, -8.312], [-2.568, -7.233, -8.3], [-5.108, 0.008, -8.301], [-1.279, -2.744, -8.31], [-5.105, -3.632, -8.271], [-6.381, -2.763, -8.266], [-5.12, 2.706, -7.02], [-2.557, -0.895, -7.026], [-3.831, -5.418, -7.013], [-5.102, -0.905, -7.022], [-2.552, -4.523, -7.023], [-3.827, -1.81, -7.013], [-3.836, 1.814, -7.017], [-1.281, -1.807, -7.009], [-5.107, -4.528, -7.011], [-6.383, -1.813, -6.994], [-2.558, -7.234, -5.744], [-5.105, -0.01, -5.741], [-3.829, -6.33, -5.747], [-2.554, 0.004, -5.742], [-2.561, -3.622, -5.742], [-3.833, -2.717, -5.747], [-1.281, -2.726, -5.748], [-3.836, 0.9, -5.751], [-6.388, -2.721, -5.729], [-5.108, -3.622, -5.74], [-1.28, -1.813, -4.468], [-3.836, -1.815, -4.464], [-3.828, -5.424, -4.464], [-5.116, 2.709, -4.473], [-3.836, 1.805, -4.466], [-6.388, -1.808, -4.458], [-5.11, -0.907, -4.467], [-2.562, -0.909, -4.475], [-2.555, -4.517, -4.469], [-5.108, -4.521, -4.472], [-3.832, -2.71, -3.194], [-3.832, 0.903, -3.194], [-1.278, -2.71, -3.194], [-3.832, -6.323, -3.194], [-6.387, -2.71, -3.194], [-2.555, 0.0, -3.194], [-5.11, -3.613, -3.194], [0.0, 0.0, -3.194], [-2.555, -3.613, -3.194], [-5.11, 0.0, -3.194], [-2.555, -0.903, -1.916], [-5.11, -4.517, -1.916], [-5.11, 2.71, -1.916], [-2.555, -4.517, -1.916], [-5.11, -0.903, -1.916], [-3.832, -5.42, -1.916], [-3.832, -1.807, -1.916], [-6.387, -1.807, -1.916], [-1.278, -1.807, -1.916], [-3.832, 1.807, -1.916], [-3.832, -6.323, -0.639], [-3.832, -2.71, -0.639], [-6.387, -2.71, -0.639], [-1.278, -2.71, -0.639], [-3.832, 0.903, -0.639], [-2.555, -3.613, -0.639], [-2.555, 0.0, -0.639], [-5.11, 0.0, -0.639], [-2.555, -7.227, -0.639], [-5.11, -3.613, -0.639], [-2.555, -4.517, 0.639], [-2.555, -0.903, 0.639], [-5.11, -0.903, 0.639], [-5.11, 2.71, 0.639], [-5.11, -4.517, 0.639], [-1.278, -1.807, 0.639], [-3.832, -5.42, 0.639], [-3.832, 1.807, 0.639], [-6.387, -1.807, 0.639], [-3.832, -1.807, 0.639], [-1.278, -2.71, 1.916], [-3.832, -6.323, 1.916], [-3.832, 0.903, 1.916], [-6.387, -2.71, 1.916], [-3.832, -2.71, 1.916], [-2.555, -7.227, 1.916], [-2.555, -3.613, 1.916], [-5.11, -3.613, 1.916], [-5.11, 0.0, 1.916], [-2.555, 0.0, 1.916], [-5.11, 2.71, 3.194], [-2.555, -4.517, 3.194], [-5.11, -4.517, 3.194], [-5.11, -0.903, 3.194], [-2.555, -0.903, 3.194], [-6.387, -1.807, 3.194], [-1.278, -1.807, 3.194], [-3.832, -1.807, 3.194], [-3.832, 1.807, 3.194], [-3.832, -5.42, 3.194], [-1.284, -2.712, 4.473], [-3.836, -6.324, 4.469], [-3.836, -2.714, 4.468], [-6.391, -2.711, 4.469], [-5.114, -3.614, 4.46], [-3.836, 0.9, 4.471], [-2.557, -3.618, 4.467], [-2.557, -7.226, 4.463], [-5.114, 0.0, 4.464], [-2.557, -0.001, 4.464], [-2.559, -4.523, 5.748], [-5.114, -4.525, 5.732], [-5.114, 2.706, 5.747], [-6.394, -1.814, 5.743], [-3.835, -5.425, 5.737], [-2.561, -0.908, 5.743], [-1.282, -1.803, 5.739], [-3.833, -1.811, 5.74], [-5.119, -0.916, 5.738], [-3.839, 1.804, 5.738], [-5.11, -3.617, 6.993], [-3.833, -6.328, 7.009], [-2.552, -3.611, 7.013], [-5.116, 0.001, 6.999], [-2.56, 0.007, 7.009], [-6.387, -2.714, 7.023], [-7.667, -3.61, 7.018], [-3.831, -2.71, 7.017], [-1.28, -2.697, 7.023], [-3.845, 0.905, 7.016], [-5.108, -4.563, 8.265], [-3.829, -5.429, 8.27], [-3.832, -1.795, 8.296], [-5.111, -0.931, 8.303], [-2.556, -4.551, 8.316], [-3.849, 1.804, 8.302], [-1.289, -1.757, 8.31], [-2.561, -0.9, 8.314], [-6.373, -1.825, 8.315], [-5.12, 2.716, 8.343], [-5.052, -3.599, 9.419], [-5.154, 0.08, 9.447], [-2.571, -3.525, 9.453], [-1.305, -2.765, 9.478], [-3.841, -2.727, 9.53], [-3.846, -6.298, 9.53], [-3.873, 0.866, 9.542], [-2.543, -7.111, 9.542], [-6.315, -2.782, 9.565], [-2.562, 0.055, 9.566], [-4.083, -4.903, 11.255], [-6.341, -0.067, 11.409], [-5.18, -2.418, 11.427], [-2.572, -1.085, 11.47], [-3.853, 1.168, 11.585], [-5.142, 3.453, 11.667], [-3.238, -3.092, 13.34], [-4.501, -0.7, 13.363], [-5.7, -4.23, 13.361], [-7.0, -1.815, 13.408], [-1.977, 0.558, 13.509], [-5.759, 1.697, 13.533], [-5.092, 3.565, 15.471], [-6.402, -0.07, 15.47], [-2.62, -1.293, 15.477], [-3.871, -4.884, 15.45], [-3.853, 1.142, 15.505], [-5.129, -2.474, 15.514], [-4.496, -0.671, 17.424], [-5.774, -4.284, 17.419], [-5.71, 1.723, 17.423], [-6.988, -1.89, 17.429], [-2.005, 0.543, 17.425], [-3.282, -3.07, 17.428], [-3.851, 1.138, 19.336], [-5.13, -2.472, 19.345], [-6.368, -0.048, 19.38], [-5.123, 3.542, 19.381], [-2.593, -1.27, 19.404], [-3.898, -4.906, 19.377]]}, "structure_relaxed_in_r2scan": {"lattice_angstrom": [[-5.11, 3.613, 0.0], [-2.555, -7.227, 0.0], [2.684, 1.839, 34.8]], "species": ["Pt", "Pt", "Pt", "Pt", "Pt", "Pt", "Pt", "Ti", "Pt", "Ti", "Pt", "Pt", "B", "N", "N", "B", "N", "N", "N", "B", "B", "B", "N", "N", "B", "B", "N", "B", "B", "N", "B", "N", "N", "N", "B", "N", "N", "B", "B", "B", "N", "B", "B", "B", "N", "B", "B", "N", "N", "N", "N", "B", "B", "B", "B", "N", "B", "B", "N", "N", "N", "N", "N", "N", "N", "N", "N", "B", "B", "B", "B", "B", "N", "N", "N", "N", "N", "B", "B", "B", "B", "B", "N", "N", "N", "N", "N", "B", "B", "B", "B", "B", "N", "N", "N", "N", "N", "B", "B", "B", "B", "B", "N", "N", "N", "N", "N", "B", "B", "B", "B", "B", "N", "N", "N", "N", "N", "B", "B", "B", "B", "B", "N", "N", "N", "N", "B", "N", "B", "B", "B", "B", "N", "N", "N", "B", "B", "N", "B", "B", "N", "B", "B", "N", "B", "B", "B", "N", "B", "N", "N", "N", "N", "B", "B", "N", "N", "B", "B", "N", "B", "N", "B", "B", "B", "N", "N", "N", "N", "B", "N", "B", "Pt", "Pt", "Ti", "Pt", "Ti", "Pt", "Pt", "Pt", "Pt", "Pt", "Pt", "Pt", "Pt", "Pt", "Pt", "Pt", "Pt", "Pt", "Ti", "Ti", "Pt", "Pt", "Pt", "Pt", "Pt", "Pt", "Pt", "Pt", "Pt", "Pt"], "cartesian_positions_angstrom": [[-2.242, -0.258, -13.555], [-6.151, -5.042, -13.447], [-3.48, -3.722, -13.374], [-7.293, -2.582, -13.375], [-6.076, 0.998, -13.352], [-4.827, -1.385, -13.322], [-4.209, -5.729, -11.687], [-5.34, 2.907, -11.568], [-4.195, 0.558, -11.328], [-6.949, -0.784, -11.507], [-2.69, -1.932, -11.375], [-5.578, -3.152, -11.263], [-3.868, 1.835, -9.569], [-2.496, -4.577, -9.563], [-5.161, 2.67, -9.538], [-3.826, -5.318, -9.606], [-5.159, -4.493, -9.561], [-5.073, -0.89, -9.538], [-2.565, -0.985, -9.466], [-3.83, -1.732, -9.439], [-1.316, -1.727, -9.392], [-6.301, -1.808, -9.503], [-3.845, -6.303, -8.346], [-3.837, 0.911, -8.297], [-2.562, 0.058, -8.32], [-2.537, -3.638, -8.324], [-3.837, -2.753, -8.308], [-2.573, -7.205, -8.329], [-5.096, 0.007, -8.301], [-1.273, -2.746, -8.293], [-5.123, -3.616, -8.297], [-6.383, -2.726, -8.284], [-5.122, 2.721, -7.025], [-2.56, -0.892, -7.022], [-3.832, -5.414, -7.034], [-5.101, -0.904, -7.01], [-2.548, -4.526, -7.024], [-3.828, -1.812, -7.014], [-3.838, 1.822, -7.025], [-1.285, -1.796, -7.008], [-5.11, -4.521, -7.019], [-6.38, -1.811, -7.008], [-2.559, -7.224, -5.747], [-5.109, 0.0, -5.738], [-3.835, -6.323, -5.755], [-2.559, 0.008, -5.745], [-2.551, -3.616, -5.751], [-3.824, -2.709, -5.741], [-1.278, -2.705, -5.744], [-3.838, 0.91, -5.752], [-6.386, -2.715, -5.736], [-5.104, -3.613, -5.748], [-1.275, -1.801, -4.466], [-3.828, -1.802, -4.465], [-3.833, -5.421, -4.473], [-5.106, 2.713, -4.47], [-3.83, 1.808, -4.47], [-6.39, -1.804, -4.467], [-5.109, -0.905, -4.465], [-2.553, -0.9, -4.47], [-2.559, -4.514, -4.472], [-5.107, -4.513, -4.47], [-3.832, -2.71, -3.194], [-3.832, 0.903, -3.194], [-1.278, -2.71, -3.194], [-3.832, -6.323, -3.194], [-6.387, -2.71, -3.194], [-2.555, 0.0, -3.194], [-5.11, -3.613, -3.194], [0.0, 0.0, -3.194], [-2.555, -3.613, -3.194], [-5.11, 0.0, -3.194], [-2.555, -0.903, -1.916], [-5.11, -4.517, -1.916], [-5.11, 2.71, -1.916], [-2.555, -4.517, -1.916], [-5.11, -0.903, -1.916], [-3.832, -5.42, -1.916], [-3.832, -1.807, -1.916], [-6.387, -1.807, -1.916], [-1.278, -1.807, -1.916], [-3.832, 1.807, -1.916], [-3.832, -6.323, -0.639], [-3.832, -2.71, -0.639], [-6.387, -2.71, -0.639], [-1.278, -2.71, -0.639], [-3.832, 0.903, -0.639], [-2.555, -3.613, -0.639], [-2.555, 0.0, -0.639], [-5.11, 0.0, -0.639], [-2.555, -7.227, -0.639], [-5.11, -3.613, -0.639], [-2.555, -4.517, 0.639], [-2.555, -0.903, 0.639], [-5.11, -0.903, 0.639], [-5.11, 2.71, 0.639], [-5.11, -4.517, 0.639], [-1.278, -1.807, 0.639], [-3.832, -5.42, 0.639], [-3.832, 1.807, 0.639], [-6.387, -1.807, 0.639], [-3.832, -1.807, 0.639], [-1.278, -2.71, 1.916], [-3.832, -6.323, 1.916], [-3.832, 0.903, 1.916], [-6.387, -2.71, 1.916], [-3.832, -2.71, 1.916], [-2.555, -7.227, 1.916], [-2.555, -3.613, 1.916], [-5.11, -3.613, 1.916], [-5.11, 0.0, 1.916], [-2.555, 0.0, 1.916], [-5.11, 2.71, 3.194], [-2.555, -4.517, 3.194], [-5.11, -4.517, 3.194], [-5.11, -0.903, 3.194], [-2.555, -0.903, 3.194], [-6.387, -1.807, 3.194], [-1.278, -1.807, 3.194], [-3.832, -1.807, 3.194], [-3.832, 1.807, 3.194], [-3.832, -5.42, 3.194], [-1.276, -2.709, 4.467], [-3.834, -6.324, 4.468], [-3.834, -2.708, 4.467], [-6.391, -2.706, 4.472], [-5.113, -3.609, 4.464], [-3.832, 0.905, 4.47], [-2.555, -3.609, 4.467], [-2.556, -7.226, 4.472], [-5.109, 0.002, 4.469], [-2.557, -0.002, 4.472], [-2.555, -4.513, 5.745], [-5.11, -4.518, 5.734], [-5.11, 2.712, 5.755], [-6.392, -1.807, 5.752], [-3.832, -5.421, 5.742], [-2.556, -0.901, 5.752], [-1.277, -1.803, 5.745], [-3.831, -1.805, 5.743], [-5.114, -0.905, 5.747], [-3.836, 1.808, 5.748], [-5.111, -3.616, 7.003], [-3.835, -6.329, 7.014], [-2.55, -3.611, 7.018], [-5.118, 0.007, 7.012], [-2.565, 0.014, 7.024], [-6.387, -2.718, 7.022], [-7.668, -3.608, 7.034], [-3.829, -2.712, 7.012], [-1.279, -2.697, 7.026], [-3.849, 0.913, 7.027], [-5.105, -4.539, 8.274], [-3.841, -5.424, 8.289], [-3.825, -1.795, 8.303], [-5.11, -0.934, 8.3], [-2.559, -4.554, 8.307], [-3.849, 1.824, 8.326], [-1.287, -1.747, 8.324], [-2.56, -0.894, 8.304], [-6.37, -1.828, 8.321], [-5.12, 2.727, 8.348], [-5.033, -3.617, 9.474], [-5.154, 0.081, 9.416], [-2.564, -3.535, 9.444], [-1.298, -2.783, 9.473], [-3.818, -2.704, 9.534], [-3.871, -6.291, 9.553], [-3.882, 0.869, 9.544], [-2.545, -7.119, 9.597], [-6.323, -2.774, 9.555], [-2.58, 0.041, 9.573], [-4.241, -4.956, 11.251], [-6.47, -0.118, 11.379], [-5.529, -2.55, 11.468], [-2.785, -1.198, 11.368], [-4.003, 1.128, 11.57], [-5.388, 3.348, 11.697], [-3.444, -3.164, 13.322], [-4.694, -0.777, 13.334], [-5.907, -4.343, 13.361], [-7.2, -1.887, 13.375], [-2.212, 0.433, 13.465], [-5.966, 1.583, 13.548], [-5.303, 3.48, 15.444], [-6.623, -0.168, 15.476], [-2.866, -1.387, 15.441], [-4.104, -4.981, 15.42], [-4.081, 1.047, 15.502], [-5.365, -2.567, 15.474], [-4.72, -0.762, 17.402], [-5.999, -4.376, 17.395], [-5.942, 1.638, 17.393], [-7.217, -1.975, 17.406], [-2.242, 0.434, 17.391], [-3.518, -3.181, 17.398], [-4.078, 1.044, 19.319], [-5.345, -2.568, 19.294], [-6.573, -0.136, 19.353], [-5.34, 3.443, 19.319], [-2.816, -1.375, 19.376], [-4.131, -5.003, 19.353]]}}], "notes_on_the_results": {"notes": ["the search could add or remove atoms at the chemical potentials given, as if from a reservoir, and the interface energy includes what that gained; had the two crystals been their only source, with pure elements left over, the same cells would give 3.87 J/m², or less if those elements reacted in turn"]}, "run_times": ["structure search with the learned potential PET-MAD (202 atoms): 1,071 s on 16 vCPUs (AMD EPYC).", "r²SCAN relaxation in our DFT code (202 atoms): 494 s on 16 vCPUs (AMD EPYC).", "r²SCAN single point in our DFT code (202 atoms): 1,550 s on 16 vCPUs (Intel Xeon)."]}